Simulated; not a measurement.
{"formula": "RbHg(HF2)F4", "space_group": "P-1", "property": "spin–orbit splittings at the band edges", "method": {"name": "r²SCAN with spin–orbit coupling", "program": "dft", "known_error": "In our tests on 11 semiconductors with no atom heavier than tellurium, r²SCAN's split-off energies were typically 5% under the measured ones (in Carrier and Wei, arXiv:cond-mat/0403409), while its gaps are usually too narrow, and its spin splittings have had only one test against measurement (Sakano et al., arXiv:1205.3005)."}, "notes": ["The bands, and so the gap, were made self-consistent with spin–orbit coupling, with no atom moved.", "The crystal has an inversion, which with time reversal keeps every level twofold, so no band's spins are split.", "Coordinates of k are in the reciprocal axes of the conventional cell.", "The remaining notes are on the crystal's structure and ground state.", "The gap of a halide in r²SCAN is typically 25 to 35% too narrow, by our tests."], "caution": "The crystal's structure or ground state is in some doubt; see the notes after the results.", "structure": {"cell": {"a": 4.769, "b": 4.726, "c": 6.023, "alpha": 89.83, "beta": 97.23, "gamma": 99.82}, "sites": [["Rb", "1a", 0, 0, 0], ["Hg", "1h", 0.5, 0.5, 0.5], ["H", "1e", 0.5, 0.5, 0], ["F", "2i", 0.1544, 0.5499, 0.3121], ["F", "2i", 0.3026, 0.1364, 0.589], ["F", "2i", 0.4234, 0.6669, 0.8817]], "relaxed_in": "r²SCAN", "starting_structure": "a calculated one from the Alexandria database"}, "values": {"r²SCAN_gap_without_the_coupling_eV": 1.36, "r²SCAN_gap_with_the_coupling_eV": 1.4, "valence_top_at": "zone-boundary point k = (0, 0.5, 0)", "conduction_bottom_at": "zone-boundary point k = (0.5, −0.5, 0)", "valence_spin_splitting_meV": 0, "valence_spin_splitting_coefficient_α_eV_Å": 0, "conduction_spin_splitting_meV": 0, "conduction_spin_splitting_coefficient_α_eV_Å": 0}, "ground_state": {"method": "r²SCAN", "program": "dft", "energy_above_hull_meV_per_atom": 0, "magnetic_order": "none"}, "notes_on_the_results": {"notes": ["Without the coupling, neither edge is a threefold level that lies clear of the other bands, so no split-off energy is given.", "The remaining notes are on the crystal's structure and ground state.", "The crystal's relaxation moved far from the starting structure."]}, "run_times": {"this_property": ["r²SCAN+SOC single point with band energies (9 atoms, 75 k-points, with a search for the band edges over many further k-points): 11 s on 16 vCPUs (Intel Xeon)."]}}